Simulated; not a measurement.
{"property": "hyperfine couplings of a paramagnetic defect, as ESR and ENDOR would see them", "host": "α-quartz SiO₂", "formula": "SiO2", "defect": "C on a site of Si next to S on a site of O", "symbol": "C_Si–S_O", "charge": -1, "spin_S": "1/2", "method": "Every coupling is calculated by DFT, and not measured, in the plane-wave PAW program VASP 6.6.1 (a patched build), with the tensors as in Szász, Hornos, Marsman and Gali (Phys. Rev. B 88, 075202). Each is under its method's name: the screened hybrid HSE06; DD-PBE0, an unscreened hybrid with a share of 1/ε∞ = 0.417 of exact exchange (with ε∞ from r²SCAN in our DFT code); the meta-GGA r²SCAN; or the GGA PBEsol. With less exact exchange a trapped carrier tends to spread further. The cell has 144 sites, on r²SCAN's lattice from our DFT code, with the Γ point alone, a cutoff of 400 eV and the PAW files C, O, S_GW and Si_GW. The starting structure and the spin came from an earlier search over sites, shapes and spins, in r²SCAN and HSE06 in our DFT code. HSE06 relaxed it at that spin, aiming at forces under 0.05 eV/Å. Each method was then made self-consistent at that one structure and spin, from HSE06's orbitals. The contact term includes VASP's perturbative term for the core's polarisation at C and O, which VASP finds with a GGA's potential in every method. It leaves out the frozen core's polarisation at S and Si. The calculation is scalar-relativistic, with no spin–orbit coupling, and so has no g shift and no orbital term. It has no vibrations either. Nuclear spins, moments and abundances are from EasySpin's table, after Stone (IAEA INDC(NDS)-0658 and 0650).", "lab_check": "For nuclei other than transition-metal guests' own, the method passed its check against 73 measured couplings of 45 centres: HSE06's median error in a coupling's size was 7%, with 65 within 30%. DD-PBE0's was 7%, r²SCAN's 10% and PBEsol's 19%. HSE06's median error in 16 measured quadrupole couplings' sizes was 8%, and 58 of 71 centres had the point group of their source's model. Signs weren't checked, and many of the measured values were read from abstracts or from others' tables. Another 8 measured centres have no finished calculation.", "known_error": "In tests in HSE06 on a few centres, the largest coupling of the atom with the most spin changed by up to 7% in a cell twice as large (5 centres, in SiC, AlN, Si₃N₄ and HfO₂), by up to 3% with a higher cutoff and finer grids (9 centres), and by under 1% when relaxed further (10). In the first two of those tests, weaker couplings changed by up to 11% and 6%. All of those were at the Γ point. For five more centres in smaller cells of InGaZnO₄, In₂O₃ and ZnO, three of them at a mean-value point, the higher cutoff and finer grids changed none by over 4%. In narrower gaps the spin reaches further, and the errors are larger: for Se⁺ in Si, in PBEsol, 512 sites on a mesh changed the nearest Si's coupling by about 20%, and a weaker one by over a factor of two. Each PAW file was tested on a few small radicals or free ions, against all-electron X2C in PySCF in the same functional, with the coupling's operator by our own code. Each isotope below has VASP's error in a for the worst test with s-like spin, and for the worst with pure p or d spin, whose a comes from polarisation alone, where there was such a test. Those errors are percentages of the all-electron HSE06 value, and a positive one lies on the side away from zero. With p or d spin, much of r²SCAN's and PBEsol's difference from HSE06 in a is this error in the core's treatment, so b and the atoms' spins compare the functionals more fairly. The field gradients weren't tested in that way. Quadrupole couplings of B, Zn, Ga, Ge and In may be somewhat off. Searching 61 defects again, with three times the random moves, found a lower state at 7 of their 183 stable charges (4%).", "definitions": "Couplings are for H = S·A·I, with the state's whole spin S, and include the sign of the isotope's magnetic moment. The isotropic part a is the contact term. The axial part b is half of the dipolar principal value of largest size, so an axial tensor has a + 2b along its axis and a − b across it. At g = 2, 28.0 MHz splits a line by 1 mT. Vzz is the electric field gradient's principal value of largest size, and η is |Vxx − Vyy|/|Vzz|. In the methods other than HSE06, b and Vzz are from the principal values whose axes lie nearest to HSE06's. An atom's spin is the net spin, in electrons, of all the space that is nearer to it than to any other atom, so a vacancy's is shared among its neighbours. The parts by angular momentum are those within its PAW sphere, which misses much of a diffuse orbital and can take in some of a neighbour's. Places are in Å from the defect's middle. They and the axes are in the Cartesian frame of the primitive cell below. A small v is a vacancy.", "notes": ["The search met a lower state, at this charge or another, in which the host had rearranged further or another defect had formed. That state wasn't taken as a start."], "structure_in_HSE06": {"in_words": "One C lies between the sites, with 3 O at 1.33 to 1.36 Å. One S lies 0.56 Å from a 2-fold site of O, with 1 Si at 1.97 Å. A 4-fold site of Si is empty, 1.24 Å from the C and 1.83 Å from the S. Those two atoms are 3.05 Å apart.", "atoms_as_element_x_y_z_spin": ["C -1.26 0.49 0.46 0.65", "S 1.46 -0.59 -0.41 0.00", "O -0.43 1.24 1.17 0.09", "O -1.35 0.82 -0.86 0.09", "O -1.14 -0.86 0.66 0.10", "Si 2.43 0.31 -1.88 0.00"]}, "spin_on_all_atoms_by_element": {"HSE06": {"C": 0.65, "O": 0.31, "S": 0.0, "Si": 0.03}, "DD-PBE0": {"C": 0.68, "O": 0.29, "S": 0.0, "Si": 0.03}, "r²SCAN": {"C": 0.66, "O": 0.3, "S": 0.01, "Si": 0.03}, "PBEsol": {"C": 0.6, "O": 0.34, "S": 0.01, "Si": 0.04}}, "isotopes": {"¹³C": {"I": "1/2", "γ/2π_MHz/T": 10.708, "natural_abundance_percent": 1.07, "tests_on_radicals": {"with s-like spin": {"all_electron_a_in_HSE06_MHz": 288, "VASP's_error_percent": {"HSE06": 1, "r²SCAN": 9, "PBEsol": 5}}, "with pure p spin": {"all_electron_a_in_HSE06_MHz": 83.2, "VASP's_error_percent": {"HSE06": 5, "r²SCAN": 40, "PBEsol": 19}}, "VASP's_error_in_b_in_HSE06_percent": 3}}, "³³S": {"I": "3/2", "γ/2π_MHz/T": 3.272, "Q_barn": -0.0678, "natural_abundance_percent": 0.76, "tests_on_radicals": {"with s-like spin": {"all_electron_a_in_HSE06_MHz": 230, "VASP's_error_percent": {"HSE06": 1, "r²SCAN": -3, "PBEsol": 3}}, "with pure p spin": {"all_electron_a_in_HSE06_MHz": 34.3, "VASP's_error_percent": {"HSE06": -1, "r²SCAN": -18, "PBEsol": 18}}, "VASP's_error_in_b_in_HSE06_percent": 0}}, "¹⁷O": {"I": "5/2", "γ/2π_MHz/T": -5.774, "Q_barn": -0.0256, "natural_abundance_percent": 0.038, "tests_on_radicals": {"with s-like spin": {"all_electron_a_in_HSE06_MHz": -275, "VASP's_error_percent": {"HSE06": 3, "r²SCAN": 15, "PBEsol": 6}}, "with pure p spin": {"all_electron_a_in_HSE06_MHz": -58.8, "VASP's_error_percent": {"HSE06": 5, "r²SCAN": 69, "PBEsol": 19}}, "VASP's_error_in_b_in_HSE06_percent": 2}}, "²⁹Si": {"I": "1/2", "γ/2π_MHz/T": -8.465, "natural_abundance_percent": 4.6832, "tests_on_radicals": {"with s-like spin": {"all_electron_a_in_HSE06_MHz": -416, "VASP's_error_percent": {"HSE06": 1, "r²SCAN": -5, "PBEsol": 2}}, "with pure p spin": {"all_electron_a_in_HSE06_MHz": -145, "VASP's_error_percent": {"HSE06": 3, "r²SCAN": -15, "PBEsol": 8}}, "VASP's_error_in_b_in_HSE06_percent": -1}}}, "about_the_shells": "No symmetry was imposed on the runs. The approximate point group has those of the crystal's operations that keep the nearby atoms within 0.07 Å (0.2 Å in a flexible network, if its bonds match), and the main spins and their couplings within 15%, in HSE06 or on a mesh if one was run. Spins and tensors are averaged over it, since the supercell and its k-point often have less symmetry than the defect. Where they split like nuclei by more than that, the group found is too low. A shell is the nuclei of one element that lie about as far from the defect's middle and whose principal values match within about 5% of the largest, by symmetry or by chance. Its values are their mean, and its place, neighbours and axis are those of one of them. Only the defect's own atoms, those with the most spin and the most strongly coupled are given, and none that lies nearly as close to the defect's image in the next cell. The values are for one frozen structure, whose spin can be gathered on fewer atoms than ESR finds. A real centre that hops or tunnels between like distortions shows their average, and one on another of the host's sites may differ.", "approximate_point_group": "C1", "shells": [{"nucleus": "¹³C", "count": 1, "role": "the defect's own and the one with the most spin in HSE06", "place_Å": "-1.26 0.49 0.46", "neighbours": "3 O at 1.33 to 1.36 Å", "spin_on_each_atom": {"HSE06": 0.654, "DD-PBE0": 0.675, "r²SCAN": 0.657, "PBEsol": 0.603}, "spin_in_its_sphere_in_HSE06": {"s": 0.07, "p": 0.338}, "isotropic_a_MHz": {"HSE06": 457, "DD-PBE0": 479, "r²SCAN": 507, "PBEsol": 406}, "core's_part_of_a_in_HSE06_MHz": -70.4, "axial_b_MHz": {"HSE06": 69.3, "DD-PBE0": 71.9, "r²SCAN": 71.5, "PBEsol": 62.0}, "principal_values_in_HSE06_MHz": [596, 388, 387], "axis_of_b_in_HSE06": "0.89 -0.24 -0.40"}, {"nucleus": "³³S", "count": 1, "role": "the defect's own", "place_Å": "1.46 -0.59 -0.41", "from_the_nearest_atom_with_the_most_spin_Å": 3.05, "neighbours": "1 Si at 1.97 Å", "spin_on_each_atom": {"HSE06": 0.004, "DD-PBE0": 0.003, "r²SCAN": 0.005, "PBEsol": 0.009}, "spin_in_its_sphere_in_HSE06": {"s": 0.001, "p": 0.002}, "isotropic_a_MHz": {"HSE06": 7.46, "DD-PBE0": 6.12, "r²SCAN": 8.7, "PBEsol": 11.3}, "axial_b_MHz": {"HSE06": 0.53, "DD-PBE0": 0.44, "r²SCAN": 0.54, "PBEsol": 0.9}, "principal_values_in_HSE06_MHz": [8.53, 6.97, 6.89], "axis_of_b_in_HSE06": "0.85 -0.46 -0.25", "quadrupole_coupling_eQVzz/h_MHz": {"HSE06": -17.3, "DD-PBE0": -17.4, "r²SCAN": -16.4, "PBEsol": -16.2}, "η_in_HSE06": 0.07}, {"nucleus": "¹⁷O", "count": 1, "place_Å": "-0.43 1.24 1.17", "from_the_nearest_atom_with_the_most_spin_Å": 1.33, "neighbours": "1 C at 1.33 Å and 1 Si at 1.60 Å", "spin_on_each_atom": {"HSE06": 0.085, "DD-PBE0": 0.081, "r²SCAN": 0.082, "PBEsol": 0.093}, "spin_in_its_sphere_in_HSE06": {"s": 0.007, "p": 0.052}, "isotropic_a_MHz": {"HSE06": -70.6, "DD-PBE0": -70.4, "r²SCAN": -79.8, "PBEsol": -69.9}, "core's_part_of_a_in_HSE06_MHz": 8.92, "axial_b_MHz": {"HSE06": -14.1, "DD-PBE0": -14.0, "r²SCAN": -13.8, "PBEsol": -14.1}, "principal_values_in_HSE06_MHz": [-98.8, -57.0, -56.2], "axis_of_b_in_HSE06": "0.94 -0.18 -0.30", "quadrupole_coupling_eQVzz/h_MHz": {"HSE06": -10.3, "DD-PBE0": -10.5, "r²SCAN": -10.1, "PBEsol": -9.77}, "η_in_HSE06": 0.13}, {"nucleus": "¹⁷O", "count": 1, "place_Å": "-1.14 -0.86 0.66", "from_the_nearest_atom_with_the_most_spin_Å": 1.36, "neighbours": "1 C at 1.36 Å and 1 Si at 1.62 Å", "spin_on_each_atom": {"HSE06": 0.096, "DD-PBE0": 0.092, "r²SCAN": 0.095, "PBEsol": 0.102}, "spin_in_its_sphere_in_HSE06": {"s": 0.002, "p": 0.07}, "isotropic_a_MHz": {"HSE06": -11.9, "DD-PBE0": -13.3, "r²SCAN": -19.6, "PBEsol": -9.07}, "core's_part_of_a_in_HSE06_MHz": 13.6, "axial_b_MHz": {"HSE06": -18.4, "DD-PBE0": -18.3, "r²SCAN": -18.6, "PBEsol": -18.1}, "principal_values_in_HSE06_MHz": [-48.6, 6.9, 6.07], "axis_of_b_in_HSE06": "0.81 -0.54 -0.23", "quadrupole_coupling_eQVzz/h_MHz": {"HSE06": -9.4, "DD-PBE0": -9.58, "r²SCAN": -9.31, "PBEsol": -8.92}, "η_in_HSE06": 0.32}, {"nucleus": "¹⁷O", "count": 1, "place_Å": "-1.35 0.82 -0.86", "from_the_nearest_atom_with_the_most_spin_Å": 1.36, "neighbours": "1 C at 1.36 Å and 1 Si at 1.63 Å", "spin_on_each_atom": {"HSE06": 0.091, "DD-PBE0": 0.087, "r²SCAN": 0.088, "PBEsol": 0.097}, "spin_in_its_sphere_in_HSE06": {"s": 0.002, "p": 0.065}, "isotropic_a_MHz": {"HSE06": -11.7, "DD-PBE0": -13.4, "r²SCAN": -18.7, "PBEsol": -8.19}, "core's_part_of_a_in_HSE06_MHz": 12.7, "axial_b_MHz": {"HSE06": -17.6, "DD-PBE0": -17.6, "r²SCAN": -17.7, "PBEsol": -17.3}, "principal_values_in_HSE06_MHz": [-46.9, 6.53, 5.39], "axis_of_b_in_HSE06": "0.75 -0.20 -0.63", "quadrupole_coupling_eQVzz/h_MHz": {"HSE06": -9.16, "DD-PBE0": -9.35, "r²SCAN": -9.09, "PBEsol": -8.68}, "η_in_HSE06": 0.4}, {"nucleus": "²⁹Si", "count": 1, "place_Å": "0.69 2.28 1.67", "from_the_nearest_atom_with_the_most_spin_Å": 2.92, "neighbours": "4 O at 1.60 to 1.62 Å", "spin_on_each_atom": {"HSE06": 0.018, "DD-PBE0": 0.015, "r²SCAN": 0.018, "PBEsol": 0.022}, "spin_in_its_sphere_in_HSE06": {"s": 0.004, "p": 0.006, "d": 0.004}, "isotropic_a_MHz": {"HSE06": -33.4, "DD-PBE0": -29.1, "r²SCAN": -37.1, "PBEsol": -42.1}, "axial_b_MHz": {"HSE06": -3.06, "DD-PBE0": -2.88, "r²SCAN": -3.2, "PBEsol": -3.38}, "principal_values_in_HSE06_MHz": [-39.5, -30.4, -30.3], "axis_of_b_in_HSE06": "0.08 0.79 0.60"}, {"nucleus": "²⁹Si", "count": 1, "place_Å": "-1.79 -1.80 1.81", "from_the_nearest_atom_with_the_most_spin_Å": 2.71, "neighbours": "4 O at 1.60 to 1.62 Å", "spin_on_each_atom": {"HSE06": 0.006, "DD-PBE0": 0.005, "r²SCAN": 0.006, "PBEsol": 0.008}, "spin_in_its_sphere_in_HSE06": {"s": 0.001, "p": 0.003, "d": 0.002}, "isotropic_a_MHz": {"HSE06": -8.92, "DD-PBE0": -7.69, "r²SCAN": -8.52, "PBEsol": -10.5}, "axial_b_MHz": {"HSE06": -1.89, "DD-PBE0": -1.8, "r²SCAN": -1.92, "PBEsol": -2.1}, "principal_values_in_HSE06_MHz": [-12.7, -7.06, -6.98], "axis_of_b_in_HSE06": "-0.20 0.87 -0.45"}, {"nucleus": "²⁹Si", "count": 1, "place_Å": "-2.65 0.43 -1.77", "from_the_nearest_atom_with_the_most_spin_Å": 2.62, "neighbours": "4 O at 1.61 to 1.63 Å", "spin_on_each_atom": {"HSE06": 0.005, "DD-PBE0": 0.004, "r²SCAN": 0.005, "PBEsol": 0.007}, "spin_in_its_sphere_in_HSE06": {"s": 0.001, "p": 0.002, "d": 0.002}, "isotropic_a_MHz": {"HSE06": -5.91, "DD-PBE0": -5.04, "r²SCAN": -5.46, "PBEsol": -6.83}, "axial_b_MHz": {"HSE06": -1.64, "DD-PBE0": -1.56, "r²SCAN": -1.65, "PBEsol": -1.79}, "principal_values_in_HSE06_MHz": [-9.18, -4.41, -4.14], "axis_of_b_in_HSE06": "0.21 0.32 0.92"}], "agreement_between_methods": {"about": "Each is against HSE06. The overlap is 1 − Σ|s − s′|/Σ(|s| + |s′|) over all atoms, and is 1 where their spins are the same. The counts and the mean are over the shells above that have a principal value of 5 MHz or more in HSE06, and the mean is of the changes' sizes, in the principal value whose axis lies nearest to that of HSE06's largest.", "DD-PBE0": {"overlap_of_the_atoms'_spins": 0.98, "shells_with_the_same_sign_of_a": "8 of 8", "same_strongest_shell": true, "mean_change_in_the_largest_principal_value_percent": 8}, "r²SCAN": {"overlap_of_the_atoms'_spins": 0.99, "shells_with_the_same_sign_of_a": "8 of 8", "same_strongest_shell": true, "mean_change_in_the_largest_principal_value_percent": 10}, "PBEsol": {"overlap_of_the_atoms'_spins": 0.95, "shells_with_the_same_sign_of_a": "8 of 8", "same_strongest_shell": true, "mean_change_in_the_largest_principal_value_percent": 17}}, "host_crystal": {"space_group": "P3_221", "primitive_cell_Å": ["4.9192 0.0000 0.0000", "-2.4596 4.2602 0.0000", "0.0000 0.0000 5.4160"], "supercell_matrix": [[-2, 1, 0], [-2, -3, 0], [2, 1, 2]], "nearest_image_Å": 13}, "run_times": ["a rough start in PBEsol or PBEsol+U, an HSE06 relaxation, and the couplings in HSE06 and then in the three other methods, in VASP (144 atoms): 3,800 s on 16 vCPUs (AMD EPYC)."]}